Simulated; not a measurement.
{"formula": "Ba2ZnSb2", "space_group": "Ibam", "property": "point defect", "of": {"defect": "La on Ba's site"}, "method": {"name": "HSE06 supercell at one k-point, with the atoms held where r²SCAN+rVV10 left them after a search in PBEsol, and corrected for its size", "program": "VASP 6.6.1, with our DFT code for the band gap and the permittivities, and pydefect 0.10.1 for the correction", "known_error": "Twenty donors' levels were 0.13 eV from measured ones on average, but the eight deeper than 0.1 eV were 0.3 off and the worst 1.2."}, "notes": ["Charges from +1 to −1 were calculated, in a supercell of 50 atoms whose images lie 13.1 Å apart. There, at one mean-value k-point, away from Γ, VASP relaxed eleven defect structures with PBEsol, and then, with r²SCAN+rVV10, the best at each charge that the defect held. A relaxation stops, often at its first step in the second functional, once it is predicted to gain under 4 meV more in the first or 8 meV in the second, and that gain is counted. One that runs out of steps may have up to 50 meV left. The size correction (after Kumagai and Oba) uses a static permittivity of 16 to 23 by axis.", "Only the nearest neighbours are listed, so longer bonds may be left out.", "A shallow level's depth isn't the hybrid's own, since the model takes its mass and permittivity from the study in r²SCAN.", "The remaining notes are on the crystal's structure and ground state.", "Without spin–orbit coupling, a narrow gap in r²SCAN+rVV10 of a compound of Sb, Te, Hg or Tl can be too wide as well as too narrow.", "With spin–orbit coupling a gap in r²SCAN+rVV10 is usually too narrow, so it needn't be nearer the real one than the gap without."], "caution": "Some of these results are doubtful; see the notes after them.", "structure": {"cell": {"a": 7.197, "b": 14.161, "c": 6.966}, "sites": [["Ba", "8j", 0.2038, 0.3632, 0], ["Zn", "4a", 0, 0, 0.25], ["Sb", "8j", 0.2054, 0.1104, 0]], "relaxed_in": "r²SCAN+rVV10", "starting_structure": "a measured one from the Crystallography Open Database"}, "values": {"host_band_gap_eV": 0.8, "stable_charges": [1, 0], "transition_levels": [{"charges": "+1/0", "above_valence_band_eV": 0.77, "below_conduction_band_eV": 0.03, "kind": "shallow donor"}]}, "ground_state": {"method": "r²SCAN+rVV10", "program": "our DFT code", "energy_above_hull_meV_per_atom": 0, "magnetic_order": "none"}, "notes_on_the_results": {"notes": ["VASP then ran HSE06 on two of the defect's structures and on the perfect cell, with the atoms held. Those are the states that were stable in r²SCAN or might become so, with any other spin that lay lowest in PBEsol but that neither of the two could hold, and the hybrid hasn't tested any other charge. The valence-band top is the perfect cell's highest level, moved by r²SCAN's step from its k-point to the true top, and the gap of 0.8 eV is HSE06's by our DFT code. These values leave out spin–orbit coupling, which narrows the ground state's gap by 0.20 eV.", "As the Fermi level rises through the gap, the defect's charge goes from +1 to 0. (+1/0) is shallow: no deeper state of its electron was found, and a hydrogen-like model with a calculated band mass of 0.64 free-electron masses binds it by roughly 0.025 eV. No negative state was found to be stable in the gap.", "Counting from the valence-band top, the study from r²SCAN+rVV10's energies, in the same gap, has (+1/0) shallow, about 0.025 eV from the conduction-band bottom by a hydrogen-like model.", "At a charge of +1, it has 2 Zn at 3.24 Å, 6 Sb at 3.32 to 3.54 Å and 2 Ba at 4.62 Å, where Ba had 2 Zn at 3.37 Å, 6 Sb at 3.56 to 3.63 Å and 2 Ba at 4.55 Å.", "Where La has a partly filled d or f shell, its levels are less sure, since its structures and spins come from semilocal functionals, and a hybrid too can misplace such a shell. At a charge of −1 the extra electrons spread widely from each of the search's usual starting structures that settled in PBEsol, whose conduction band lies too low. So four distorted starting structures were relaxed again at a k-point where that band lies 0.13 eV higher. None gave a settled structure with those electrons localised in the gap. A DX centre isn't ruled out."]}, "run_times": {"this_property": ["Our DFT code, r²SCAN single point, 2 runs (10 atoms): 12 s (32 k-points) and 15 s (128 k-points) on 4 vCPUs (AMD EPYC).", "Our DFT code, r²SCAN single point with band energies (10 atoms, 72 k-points, bands at 80 k-points): 10 s on 16 vCPUs (AMD EPYC).", "Our DFT code, r²SCAN single point with band energies, 2 runs (10 atoms): 9 s (48 k-points, bands at 4 k-points) and 18 s (72 k-points, bands at 22 k-points) on 4 vCPUs.", "Our DFT code, HSE06 single point with band energies (10 atoms, 48 k-points, bands at 2 k-points): 3.6 min on 16 vCPUs (AMD EPYC).", "Our DFT code, r²SCAN DFPT Γ-point phonons, permittivity and Born charges with their ground state (10 atoms, 128 k-points, further k-points of its own for the field's response): 8.3 min on 4 vCPUs (Intel Xeon 6975P-C).", "pydefect, finite-size charge corrections, 13 runs: 2 to 3 s each on 4 vCPUs, summing to 36 s.", "Its runs, timed or not, include those on the perfect crystal, and the semilocal search for the defect's structures."]}}